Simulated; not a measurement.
{"film": "hydrogenated amorphous silicon carbide (SiC:H) with 42% H", "guest": "Ru", "charge": "0", "method": "Plane-wave PAW DFT in our DFT code, at Γ, in fixed periodic cells with one added atom of the guest. Many starts were proposed by a learned potential, and r²SCAN found every structure here, with a cutoff of 330 eV, coarse grids and a held total spin. Energies are single points at those structures, with a free spin and the program's search for lower electronic states, in r²SCAN, r²SCAN+rVV10 and PBEsol at 570 eV, and in HSE06 and DD-PBE0 at 510 eV. (The cutoffs are smooth, and the program's warnings quote their upper ends, 10% higher.) Another method may prefer another site, spin or path than r²SCAN's. DD-PBE0 is PBE0 with 1/ε∞ of exact exchange, here 0.24. A full shell with a wide gap was tested for a magnetic state only in r²SCAN. There is no spin–orbit coupling, and no thermal or zero-point term. A cell's highest filled and lowest empty Kohn–Sham levels are given where they lie at the guest, shifted for its images, which can put them outside the gap.", "cells": "The film is modelled by 5 periodic cells, with no surface, which were chosen from 12 for a low energy and a wide gap. Each was built from chosen groups, with no dangling bond, by Wooten, Winer and Weaire's bond switching on our own rough springs, at a chosen 1.95 g/cm³, so its chemistry is assumed, and a deposited film has more defects. The learned potential PET-MAD-S 1.6 then relaxed each, with or without a brief anneal, and kept whichever of 70 or more local disturbances lowered it, and r²SCAN+rVV10 relaxed it to zero stress. This record uses 3 of them.", "check_against_measurements": "This film and charge haven't been checked. In the method's main check, which it missed, singly charged ions' barriers in SiO₂ and As₂Se₃ were about a quarter too low. Six looser comparisons were from 56% too low to 31% too high, and four disputed or doubtful measurements were missed by factors of 2 to 9.", "known_errors": "Cells' barriers scatter by a median 21% of their mean. A missed chain leaves a barrier too high, and a missed site too low. Searched twice as hard from another seed, 11 barriers under 2.8 eV moved by a mean of 7% (37% at worst). Higher ones are usually too high: 11 moved by a mean of 12% (39% at worst), mostly downwards. The RPA, at r²SCAN's structures, differed from 113 full shells' barriers by a mean of 4%, and VASP's r²SCAN from 14 barriers by 1%. In cells four times as large, 9 barriers at charge +1 moved by a mean of 1.4%, and 3 other saddles weren't found again. Real films have rarer and deeper traps, and other defects, than a few small cells do.", "film_alone": {"atoms_in_a_cell": {"Si": 40, "C": 44, "H": 60}, "density_g_per_cm3": 1.98, "r²SCAN_permittivity_at_Γ_as_a_median_of_three_cells": {"static": 5.76, "optical": 4.25}, "gap_at_Γ_eV": {"r²SCAN": 3.09, "r²SCAN+rVV10": 3.06, "PBEsol": 2.67, "HSE06": 3.7, "DD-PBE0": 4.37}}, "definitions": "A cell's barrier is the highest top on the lowest chain of hops found that takes the guest from its lowest site to a site at least 10 Å away, and counts from the lowest site. The search, in r²SCAN, pulled the guest from the low sites in many directions, ran elastic bands between some of them, converged the saddles that mattered, and relaxed to both sides of each. The other methods were run only at the first site and r²SCAN's one or two highest tops, so they can miss their own highest. It's that atom's own barrier, with no field and no other defect. The charge is the whole cell's, and the barrier has no correction for its images. The film's strain energy is that of its atoms as they stand, with the guest taken away, over the untouched film. Its lasting change compares the last site with the first, each emptied and relaxed. Two of the film's atoms count as bonded up to 0.33 Å over their covalent radii's sum, unless both are Si, Ge, B or P and they share two or more N, O or C neighbours. A bond is listed as broken or made only if their distance also changes by over 0.5 Å, and a metal's contacts with metals, Si or Ge aren't listed.", "this_charge's_mean_energy_over_the_stablest_at_mid-gap_eV": {"r²SCAN": 0.0, "HSE06": 0.0}, "mean_barrier_eV": {"r²SCAN": 3.88, "r²SCAN+rVV10": 3.88, "PBEsol": 3.82, "HSE06": 3.81, "DD-PBE0": 3.81}, "methods_spread_percent_of_r²SCAN's": 2, "methods_agree_on_the_cells'_order": true, "rates": {"about": "log₁₀ of the rate a second of such a move, from each method's mean barrier, with an assumed prefactor of 10¹³ a second, no field, and the film and the charge unchanged. An error of 0.2 eV is 1.5 powers of ten at 400 °C.", "100 °C": {"r²SCAN": -39.4, "r²SCAN+rVV10": -39.4, "PBEsol": -38.6, "HSE06": -38.5, "DD-PBE0": -38.5, "r²SCAN's_slowest_and_fastest_cells": [-43.4, -37.1]}, "400 °C": {"r²SCAN": -16.0, "r²SCAN+rVV10": -16.0, "PBEsol": -15.6, "HSE06": -15.5, "DD-PBE0": -15.5, "r²SCAN's_slowest_and_fastest_cells": [-18.3, -14.8]}}, "by_cell": {"cell 1": {"search": "25 paths that a learned potential proposed, 1667 pulls (663 of them drawing together atoms of the film that had lost a bond) and 37 bands met 714 sites and 168 converged saddles, in 81,186 force calls, of which the last 14,546 gained little or nothing. It had gone on from a lower site that was found after it first ended.", "barrier_eV": {"r²SCAN": 3.71, "r²SCAN+rVV10": 3.71, "PBEsol": 3.54, "HSE06": 3.67, "DD-PBE0": 3.68}, "r²SCAN": {"lowest_site": {"film's_bonds_changed": {"broken": {"Si–Si": 1, "Si–C": 2, "Si–H": 1}, "made": {"Si–C": 1, "C–H": 1}}, "neighbours_Å": "Si 2.28, Si 2.29, Si 2.41, Si 2.54", "guest's_Bader_charge_e": -1.25, "cell's_moment_μB": 0, "lowest_empty_level": {"over_the_film's_valence_edge_eV": 2.02, "share_on_the_guest": 0.38}, "film's_strain_energy_eV": 3.39, "atoms_within_3.6_Å_of_the_guest_xyz": "Si -0.82 -2.01 0.70; Si -0.43 2.16 0.66; Si -1.77 -0.06 -1.63; H 2.15 -0.47 1.24; Si -0.96 0.29 2.33; H 1.32 -2.31 -0.51; H 1.57 -0.65 -2.29; H 1.10 1.53 -2.15; H 2.66 -1.04 -0.39; C 0.45 -2.97 -0.41; C 2.97 -0.48 0.50; H 3.16 0.54 0.16; C -1.05 -1.37 -2.86; H 1.13 -2.43 2.03; C 1.28 3.07 0.68; H -1.00 -2.30 -2.30; C -1.39 2.15 2.25; H 2.20 2.51 0.71; C 0.07 -2.54 2.29; H 0.14 -3.16 -1.43; C -2.66 -2.33 0.65"}, "highest_top": {"distance_from_the_lowest_site_Å": 7.9, "film's_bonds_changed_since_then": {"broken": {"Si–H": 2, "Si–C": 1, "C–H": 1}, "made": {"Si–Si": 1, "Si–C": 2, "Si–H": 1}}, "neighbours_Å": "H 1.56, H 1.57, Si 2.26, Si 2.27", "cell's_moment_μB": 0, "highest_filled_level": {"over_the_film's_valence_edge_eV": 0.73, "share_on_the_guest": 0.64}, "lowest_empty_level": {"over_the_film's_valence_edge_eV": 2.06, "share_on_the_guest": 0.29}, "film's_strain_energy_eV": 7.1, "atoms_within_3.6_Å_of_the_guest_xyz": "H -1.33 -0.42 0.71; H 0.50 -0.03 1.48; Si 0.60 2.01 -0.83; Si 1.75 -0.61 -1.31; H 2.54 -0.36 0.92; C 1.35 0.99 -2.28; H -2.75 0.97 -0.57; H -1.52 2.60 0.11; C 3.03 -0.07 -0.01; H -2.14 -2.24 0.21; C -1.05 2.89 -0.83; H 2.24 0.66 2.33; H -1.71 2.55 -1.63; H 0.73 3.00 1.70; H -0.32 -0.22 -3.55"}, "hops": [{"top_eV": 3.61, "neighbours_at_the_top_Å": "C 1.88, Si 2.20, Si 2.30, Si 2.31, Si 2.43, Si 3.06", "next_site_eV": 2.65, "neighbours_there_Å": "C 2.08, Si 2.24, Si 2.27, Si 2.33, C 2.57, C 2.62, Si 2.71, Si 2.97, Si 3.01", "guest_moves_Å": 2.1, "film's_largest_move_Å": 3.0}, {"top_eV": 3.7, "neighbours_at_the_top_Å": "C 2.18, Si 2.20, C 2.32, C 2.37, Si 2.39, Si 2.52, Si 2.57, C 2.64, Si 2.69", "next_site_eV": 2.24, "neighbours_there_Å": "C 2.20, C 2.25, Si 2.31, Si 2.33, C 2.39, C 2.41, Si 2.46, Si 2.50, Si 2.56", "guest_moves_Å": 1.1, "film's_largest_move_Å": 2.0, "lesser_sites_passed": 1}, {"top_eV": 3.4, "neighbours_at_the_top_Å": "C 2.02, C 2.15, Si 2.20, Si 2.30, C 2.61", "next_site_eV": 1.59, "neighbours_there_Å": "H 1.56, H 1.65, H 1.80, H 1.95, Si 2.40", "guest_moves_Å": 3.9, "film's_largest_move_Å": 1.5, "lesser_sites_passed": 7}, {"top_eV": 2.97, "top_is": "the highest point of a pull or a band, as no saddle converged", "neighbours_at_the_top_Å": "H 1.58, H 1.62, H 2.02, Si 2.22, Si 2.50, C 2.52", "next_site_eV": 1.56, "neighbours_there_Å": "H 1.57, H 1.58, H 2.01, Si 2.24, Si 2.32", "guest_moves_Å": 2.2, "film's_largest_move_Å": 2.3, "lesser_sites_passed": 5}, {"top_eV": 3.71, "neighbours_at_the_top_Å": "H 1.56, H 1.57, Si 2.26, Si 2.27", "next_site_eV": 1.79, "neighbours_there_Å": "H 1.56, H 1.58, Si 2.29, Si 2.31", "guest_moves_Å": 1.3, "film's_largest_move_Å": 2.1, "lesser_sites_passed": 3}, {"top_eV": 3.3, "neighbours_at_the_top_Å": "H 1.56, H 2.11, Si 2.24", "next_site_eV": 1.38, "neighbours_there_Å": "H 1.55, H 1.56, H 2.23, Si 2.31, Si 2.38, Si 2.92", "guest_moves_Å": 3.4, "film's_largest_move_Å": 1.7, "lesser_sites_passed": 2}], "film's_bonds_changed_at_the_end": {"broken": {"Si–H": 2, "Si–C": 1, "C–H": 1}, "made": {"Si–Si": 1, "Si–C": 2, "Si–H": 1}}, "lasting_change_in_the_film_eV": -2.17}}, "cell 2": {"search": "11 paths that a learned potential proposed, 227 pulls (89 of them drawing together atoms of the film that had lost a bond) and 18 bands met 168 sites and 56 converged saddles, in 15,180 force calls, of which the last 7,457 gained little or nothing.", "barrier_eV": {"r²SCAN": 4.17, "r²SCAN+rVV10": 4.17, "PBEsol": 4.18, "HSE06": 4.04, "DD-PBE0": 4.04}, "r²SCAN": {"lowest_site": {"film's_bonds_changed": {"broken": {"Si–C": 2, "Si–Si": 1, "C–H": 1}, "made": {"Si–C": 2}}, "neighbours_Å": "H 1.61, H 1.69, C 2.18, Si 2.30, C 2.40, Si 2.56", "cell's_moment_μB": 0, "lowest_empty_level": {"over_the_film's_valence_edge_eV": 2.36, "share_on_the_guest": 0.25}, "film's_strain_energy_eV": 3.63, "atoms_within_3.6_Å_of_the_guest_xyz": "H 0.57 -1.01 -1.12; H 0.24 1.14 -1.22; C -0.09 -1.43 1.64; Si -2.19 0.33 0.64; Si -0.48 2.31 -0.16; Si -1.26 -1.26 -1.57; C -1.04 1.52 1.54; Si 0.04 0.17 2.55; H 2.52 -0.60 -0.19; H 2.37 1.04 0.38; C 3.01 0.37 -0.23; H 1.68 0.68 -2.66; H 0.52 3.31 0.22; C -2.06 -0.13 -2.86; C -2.89 -1.90 -0.84; Si -1.57 -2.55 1.92"}, "highest_top": {"distance_from_the_lowest_site_Å": 4.9, "film's_bonds_changed_since_then": {"broken": {"Si–C": 2, "C–H": 1}, "made": {"Si–C": 2, "Si–Si": 1, "C–H": 1}}, "neighbours_Å": "H 1.59, H 1.62, H 1.68, H 2.00, H 2.19, Si 2.20, C 2.27", "cell's_moment_μB": 0, "highest_filled_level": {"over_the_film's_valence_edge_eV": 0.43, "share_on_the_guest": 0.28}, "lowest_empty_level": {"over_the_film's_valence_edge_eV": 1.72, "share_on_the_guest": 0.37}, "film's_strain_energy_eV": 7.17, "atoms_within_3.6_Å_of_the_guest_xyz": "H 1.11 -0.62 0.96; H 1.34 0.82 -0.38; H 0.75 -0.65 -1.35; H -1.64 -0.38 -1.08; H -0.12 1.47 1.62; Si -0.10 1.81 -1.25; C -1.72 -0.77 1.27; C -1.94 0.70 -1.16; H -1.47 -0.69 2.33; Si -0.24 -1.71 -2.26; Si -2.90 0.50 0.59; C -0.88 -2.84 -0.94; Si -1.84 -2.49 0.70; H 3.08 0.42 0.66; H 2.62 -1.50 -1.06; Si -0.93 2.77 1.38; C -0.23 3.34 -0.27"}, "hops": [{"top_eV": 3.42, "neighbours_at_the_top_Å": "H 1.82, C 2.16, C 2.17, H 2.25, Si 2.25, Si 2.43", "next_site_eV": 1.81, "neighbours_there_Å": "H 1.68, H 1.70, C 2.20, Si 2.30, C 2.33, H 2.34", "guest_moves_Å": 3.0, "film's_largest_move_Å": 1.7, "lesser_sites_passed": 6}, {"top_eV": 3.94, "neighbours_at_the_top_Å": "H 1.69, H 1.76, H 1.78, H 1.81, H 1.93, C 2.30", "next_site_eV": 2.15, "neighbours_there_Å": "H 1.64, H 1.69, H 1.70, H 1.84, C 2.20, C 2.33", "guest_moves_Å": 1.5, "film's_largest_move_Å": 1.7, "lesser_sites_passed": 2}, {"top_eV": 4.17, "neighbours_at_the_top_Å": "H 1.59, H 1.62, H 1.68, H 2.00, H 2.19, Si 2.20, C 2.27", "next_site_eV": 2.79, "neighbours_there_Å": "H 1.63, H 1.63, H 1.75, C 2.13, H 2.25, Si 2.41", "guest_moves_Å": 2.2, "film's_largest_move_Å": 1.5, "lesser_sites_passed": 3}, {"top_eV": 4.01, "neighbours_at_the_top_Å": "H 1.54, H 1.89, H 2.12, Si 2.25", "next_site_eV": 1.95, "neighbours_there_Å": "H 1.55, H 1.56, Si 2.27, H 2.35, H 2.37, Si 2.39, C 2.71", "guest_moves_Å": 3.6, "film's_largest_move_Å": 1.9, "lesser_sites_passed": 8}, {"top_eV": 3.95, "neighbours_at_the_top_Å": "H 1.53, H 2.06, Si 2.20, Si 2.20, C 2.40", "next_site_eV": 2.52, "neighbours_there_Å": "H 1.58, H 1.73, H 1.92, C 2.03, Si 2.38, Si 2.45", "guest_moves_Å": 3.4, "film's_largest_move_Å": 2.3, "lesser_sites_passed": 2}, {"top_eV": 3.87, "neighbours_at_the_top_Å": "H 1.61, H 1.75, C 2.10, Si 2.22, Si 2.32", "next_site_eV": 2.51, "neighbours_there_Å": "H 1.53, H 1.62, H 2.03, Si 2.31", "guest_moves_Å": 2.1, "film's_largest_move_Å": 3.3, "lesser_sites_passed": 4}], "film's_bonds_changed_at_the_end": {"broken": {"Si–C": 2, "Si–H": 2}, "made": {"Si–C": 2, "Si–Si": 1, "C–H": 1}}, "lasting_change_in_the_film_eV": -0.78}}, "cell 3": {"search": "6 paths that a learned potential proposed, 419 pulls (163 of them drawing together atoms of the film that had lost a bond) and 26 bands met 240 sites and 37 converged saddles, in 23,696 force calls, of which the last 7,812 gained little or nothing.", "barrier_eV": {"r²SCAN": 3.76, "r²SCAN+rVV10": 3.77, "PBEsol": 3.75, "HSE06": 3.72, "DD-PBE0": 3.72}, "r²SCAN": {"lowest_site": {"film's_bonds_changed": {"broken": {"Si–H": 1}}, "neighbours_Å": "H 1.59, H 1.62, H 1.70, H 2.04, H 2.15, Si 2.36", "cell's_moment_μB": 0, "lowest_empty_level": {"over_the_film's_valence_edge_eV": 2.31, "share_on_the_guest": 0.26}, "film's_strain_energy_eV": 4.98, "atoms_within_3.6_Å_of_the_guest_xyz": "H -0.23 0.99 -1.22; H 1.59 -0.21 -0.20; H -1.69 0.02 -0.21; H -0.59 -1.30 1.46; H 0.58 -1.52 -1.40; Si 0.26 1.46 1.84; Si 0.99 2.11 -0.39; H -1.19 -1.88 -1.25; Si -2.20 0.44 1.32; C -0.19 -2.31 -1.32; C 0.08 -2.15 1.76; H 1.08 -1.74 1.93; H 2.96 -0.08 1.15; C -0.04 3.10 1.01; C -1.28 1.15 2.85; Si 0.28 -3.33 0.24; H 2.21 -0.59 -2.51; H -2.65 0.97 -1.96; H -0.64 1.64 -3.06"}, "highest_top": {"distance_from_the_lowest_site_Å": 4.2, "film's_bonds_changed_since_then": {"broken": {"Si–C": 2}, "made": {"Si–H": 1}}, "neighbours_Å": "H 1.72, C 2.17, C 2.22, Si 2.24, Si 2.26, C 2.38, Si 2.43", "cell's_moment_μB": 0.0, "guest's_Hirshfeld_moment_μB": 0.09, "highest_filled_level": {"over_the_film's_valence_edge_eV": 0.57, "share_on_the_guest": 0.4}, "lowest_empty_level": {"over_the_film's_valence_edge_eV": 1.54, "share_on_the_guest": 0.4}, "film's_strain_energy_eV": 4.69, "atoms_within_3.6_Å_of_the_guest_xyz": "H -1.32 1.07 -0.19; C -0.79 -1.36 -1.49; C -0.80 -1.48 1.45; Si 1.62 0.83 1.30; Si 0.68 0.69 -2.04; C -2.29 0.35 0.16; C 1.75 1.51 -0.59; Si -1.89 -1.53 -0.02; H 0.00 -2.08 -1.70; H -1.27 -1.06 -2.42; H -2.86 0.66 -0.72; H 1.63 -2.54 0.78; Si 0.69 -2.36 1.93; Si -2.68 1.43 1.70; H 2.46 -1.00 -2.27; H 0.18 3.46 0.41; C 1.09 1.72 2.86; C 1.98 -0.30 -2.96"}, "hops": [{"top_eV": 3.06, "neighbours_at_the_top_Å": "H 1.92, H 1.93, C 2.13, Si 2.21, H 2.33, C 2.35, Si 2.44", "next_site_eV": 1.45, "neighbours_there_Å": "H 1.85, H 2.12, C 2.13, Si 2.14, C 2.15", "guest_moves_Å": 2.6, "film's_largest_move_Å": 1.6, "lesser_sites_passed": 2}, {"top_eV": 2.95, "neighbours_at_the_top_Å": "H 1.59, H 1.77, H 2.00, Si 2.32, C 2.56, C 2.65", "next_site_eV": 2.16, "neighbours_there_Å": "H 1.64, C 2.14, C 2.15, Si 2.27, Si 2.47", "guest_moves_Å": 1.4, "film's_largest_move_Å": 1.4, "lesser_sites_passed": 1}, {"top_eV": 3.76, "neighbours_at_the_top_Å": "H 1.72, C 2.17, C 2.22, Si 2.24, Si 2.26, C 2.38, Si 2.43", "next_site_eV": 1.37, "neighbours_there_Å": "C 2.10, C 2.12, Si 2.19, C 2.34, C 2.45, Si 2.54", "guest_moves_Å": 2.9, "film's_largest_move_Å": 1.6, "lesser_sites_passed": 2}, {"top_eV": 3.15, "top_is": "the highest point of a pull or a band, as no saddle converged", "neighbours_at_the_top_Å": "H 1.67, H 1.86, C 2.07, Si 2.32, Si 2.52, Si 2.60", "next_site_eV": 1.43, "neighbours_there_Å": "H 1.59, H 1.63, H 1.73, H 2.17, Si 2.33, C 2.50", "guest_moves_Å": 4.4, "film's_largest_move_Å": 2.3, "lesser_sites_passed": 8}, {"top_eV": 2.5, "neighbours_at_the_top_Å": "H 1.56, H 1.64, H 1.77, Si 2.26, H 2.33, C 2.40", "next_site_eV": 0.65, "neighbours_there_Å": "H 1.75, H 1.76, Si 2.21, C 2.28, H 2.33, H 2.35", "guest_moves_Å": 0.3, "film's_largest_move_Å": 4.0, "lesser_sites_passed": 2}, {"top_eV": 3.47, "top_is": "the highest point of a pull or a band, as no saddle converged", "neighbours_at_the_top_Å": "H 1.55, Si 2.01, H 2.14, H 2.29, H 2.36", "next_site_eV": 2.09, "neighbours_there_Å": "H 1.54, H 1.56, H 1.96, C 2.12, H 2.28", "guest_moves_Å": 2.5, "film's_largest_move_Å": 1.6}], "film's_bonds_changed_at_the_end": {"broken": {"Si–H": 3, "Si–C": 2, "C–H": 2}, "made": {"Si–H": 2, "Si–C": 1, "C–H": 2}}, "lasting_change_in_the_film_eV": -0.63}}}, "run_times": ["further relaxations at one charge, in r²SCAN at the searches' cutoff, in our DFT code, 3 runs (145 atoms): 100 to 105 s each on one H200.", "a stretch of the search for hops, in r²SCAN at the searches' cutoff, in our DFT code, 6 runs (145 atoms): 423 to 2,014 s each on one H200.", "searches for saddles and their ends with a learned potential, and not DFT, 8 runs (145 atoms): 397 to 682 s each on one shared H100.", "saddles from proposed paths, in r²SCAN at the searches' cutoff, in our DFT code, 3 runs (145 atoms): 114 to 270 s each on one H200.", "a stretch of the search for hops, in r²SCAN at the searches' cutoff, in our DFT code, 5 runs (145 atoms): 292 to 4,213 s each on one H100.", "bands that could complete a lower chain, in r²SCAN at the searches' cutoff, in our DFT code, 3 runs (145 atoms): 69 to 102 s each on one H100.", "relaxations of the film with the guest taken out, in r²SCAN at the searches' cutoff, in our DFT code, 4 runs (144 atoms): 159 to 328 s each on 4 vCPUs (AMD EPYC, AMD EPYC 9755).", "single points in r²SCAN, with the search for lower states, in our DFT code, 12 runs (144 to 145 atoms): 46 to 857 s each on 8 vCPUs (AMD EPYC, AMD EPYC 9755).", "saddles from proposed paths, in r²SCAN at the searches' cutoff, in our DFT code (145 atoms): 316 s on one H100.", "single points in r²SCAN, then r²SCAN+rVV10, then PBEsol, with the search for lower states, in our DFT code, 8 runs (145 atoms): 147 to 684 s each on 8 vCPUs (AMD EPYC, AMD EPYC 9755).", "single points in HSE06, then DD-PBE0, with the search for lower states, in our DFT code, 3 runs (145 atoms): 30 to 33 s each on one H100.", "single points in HSE06, then DD-PBE0, with the search for lower states, in our DFT code, 5 runs (145 atoms): 25 to 71 s each on one H200."]}